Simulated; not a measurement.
{"formula": "Hf4FeCo", "space_group": "I422", "property": "magnetic moments under pressure", "method": {"name": "r²SCAN, from cells of slightly less and more volume with the shape and atoms relaxed, at 0 K", "program": "dft", "known_error": "In our tests of r²SCAN on three strongly magnetic metals, the net moment's fall with pressure was within 12% of the measured one in two of them, but three times too small in YFe₂, and in 29 crystals whose d ln m/d ln V was 1 or more, another meta-GGA found no magnetic order in half, and typically differed by a factor of two in the rest."}, "notes": ["The values leave out spin–orbit coupling.", "The remaining notes are on the crystal's structure and ground state.", "r²SCAN puts the magnetic metals Cr, Fe and Co too low in energy beside many of their compounds, so one that has been made can seem unstable, most of all where that element is among its competing phases.", "r²SCAN can give a metal moments that are too large, or that the real one lacks, and can choose the wrong order."], "caution": "The crystal's structure or ground state is in some doubt; see the notes after the results.", "values": {"log_moment_slope_with_log_volume": 6.87, "hydrostatic_bulk_modulus_GPa": 128}, "structure": {"cell": {"a": 6.206, "c": 5.601}, "sites": [["Hf", "8j", 0.3228, 0.8228, 0.25], ["Fe", "2a", 0, 0, 0], ["Co", "2b", 0, 0, 0.5]], "relaxed_in": "r²SCAN", "starting_structure": "a calculated one from the Alexandria database"}, "ground_state": {"method": "r²SCAN", "program": "dft", "energy_above_hull_meV_per_atom": 88, "magnetic_order": "antiferromagnetic"}, "notes_on_the_results": {"notes": ["With 2% less and more volume (steps of 0.02 in ln V), and the shape and atoms relaxed, in the same magnetic order, the pressure changes by +2.67 and −2.44 GPa, which is a bulk modulus of 128 GPa. Each 1% of volume changes a by 0.32% and c by 0.36%.", "The integral of the spin density's size, which is 0.41 μB per atom, changes by −13.87% when squeezed and by +13.62% when stretched, so d ln m/d ln V is 6.87.", "The remaining notes are on the crystal's structure and ground state.", "In its magnetic order, a distortion strains the crystal by up to 0.3%, which is averaged out in the structure that is given."]}, "run_times": {"this_property": ["r²SCAN relaxation in a fixed cell, 8 runs (12 atoms, 384 k-points, spin-polarised): from 85 s (2 steps) to 2.4 min (4 steps) on 16 vCPUs (AMD EPYC), summing to 14 min."]}}